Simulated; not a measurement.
{"formula": "ScCuZn11", "space_group": "C2/m", "property": "electric field gradients and quadrupole couplings", "method": {"name": "r²SCAN", "program": "dft", "known_error": "In our tests on 74 crystals, 83 quadrupole couplings of various elements lay typically 10% from the measured ones, and within 25% four times in five, though small ones can be far off."}, "notes": ["The gradients are for atoms at rest. Vzz is the tensor's principal value of largest size. A coupling is the size of eQVzz/h, for the isotope's tabulated quadrupole moment Q (Stone, IAEA, INDC(NDS)-0833, 2021). A site's number counts its element's sites in the structure's order.", "At Sc, Zn1, Zn2, Zn3 and Zn4, a coarser mesh of k-points may change the gradient by up to a quarter, or by 0.04 × 10²¹ V/m² where it is small."], "caution": "Some of these results are doubtful; see the notes after them.", "values": {"sites": {"Sc": {"Vzz_1e21_V_per_m2": -0.51, "asymmetry": 0.47, "isotope": "45Sc", "quadrupole_coupling_size_MHz": 2.7, "highest_NQR_line_MHz": 0.564}, "Cu": {"Vzz_1e21_V_per_m2": -0.89, "asymmetry": 0.18, "Vzz_axis": "at 46° to its shortest bond (to Zn)", "isotope": "63Cu", "quadrupole_coupling_size_MHz": 4.74, "highest_NQR_line_MHz": 2.38}, "Zn1": {"Vzz_1e21_V_per_m2": -2.2, "asymmetry": 0.91, "isotope": "67Zn", "quadrupole_coupling_size_MHz": 6.49, "highest_NQR_line_MHz": 1.74}, "Zn2": {"Vzz_1e21_V_per_m2": 1.4, "asymmetry": 0.79, "isotope": "67Zn", "quadrupole_coupling_size_MHz": 4.12, "highest_NQR_line_MHz": 1.13}, "Zn3": {"Vzz_1e21_V_per_m2": 2.56, "asymmetry": 0.53, "isotope": "67Zn", "quadrupole_coupling_size_MHz": 7.55, "highest_NQR_line_MHz": 2.16}, "Zn4": {"Vzz_1e21_V_per_m2": 2.77, "asymmetry": 0.7, "isotope": "67Zn", "quadrupole_coupling_size_MHz": 8.18, "highest_NQR_line_MHz": 2.27}}}, "structure": {"cell": {"a": 4.998, "b": 12.258, "c": 6.616, "beta": 112.23}, "sites": [["Sc", "2a", 0, 0, 0], ["Cu", "2d", 0, 0.5, 0.5], ["Zn", "2c", 0, 0, 0.5], ["Zn", "4e", 0.25, 0.25, 0], ["Zn", "8j", 0.1036, 0.3942, 0.2154], ["Zn", "8j", 0.1848, 0.1733, 0.3536]], "relaxed_in": "r²SCAN", "starting_structure": "a calculated one from the Alexandria database"}, "ground_state": {"method": "r²SCAN", "program": "dft", "energy_above_hull_meV_per_atom": 0, "magnetic_order": "none"}, "notes_on_the_results": {"notes": ["At Cu, a coarser mesh of k-points changes the gradient by 13%.", "By Löwdin's projections, Cu's d orbitals hold 9.81 electrons, and dxy + dx²−y² − (dxz + dyz)/2 − dz² is 0.00, with z along the axis of Vzz. These counts move charge from anions to cations, so they compare only between sites with like neighbours, and to about 0.03 electron. A positive imbalance makes Vzz more positive, but uneven p orbitals, which aren't counted, often outweigh it.", "Where the asymmetry is near 1, Vzz's sign and axis say little."]}, "run_times": {"this_property": ["r²SCAN single point with electric field gradients, 2 runs (13 atoms): 18 s (480 k-points) and 33 s (1,120 k-points) on 16 vCPUs (AMD EPYC).", "r²SCAN single point (13 atoms, 480 k-points): 27 s on 16 vCPUs (AMD EPYC).", "Together these used 21 vCPU-minutes."]}}